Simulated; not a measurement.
{"material": "amorphous Si₅₃Al₂₄B₁₈Zr₅ oxynitride with 22% N", "family": "silicate glasses and oxynitrides", "design": {"base": "Si", "second": "Al", "second_percent": 24, "third": "B", "third_percent": 18, "fourth": "Zr", "fourth_percent": 5, "nitrogen": 22}, "nominal_atomic_percent": {"Al": 9.19, "B": 6.89, "N": 13.58, "O": 48.14, "Si": 20.29, "Zr": 1.91}, "method": "One cell of this glass, which learned potentials quenched from the melt and DFT then relaxed. One cell's values scatter about the glass's. Springs kept the hot anions from pairing. So fast a quench leaves more disorder than a real glass has, and the composition may really crystallise or unmix. VASP then calculated the cells in r²SCAN+rVV10 at one k-point, without spin. A cell counts as relaxed if no force is over 0.15 eV/Å. A learned potential proposes how the ions follow a strain or a field, and directions in which it slides are pinned. That can leave one cell's modulus a fifth too high. The moduli are Voigt's averages, an upper bound. Neighbours are counted within 1.32 times the cation's usual distance to its three nearest anions, and their means are over the cations. The mean bond length averages each kind of bond's median. The formation energy is from the elements' crystals and molecules, whose runs had their own cutoff and k-meshes, with no correction. The electrons' responses are plain r²SCAN's. The spectrum is of independent electrons on a finer mesh, with the empty bands raised by HSE06's shift. Tauc's line is fitted where α is 30,000 to 200,000 per cm, and no gap is given where it ends well below the cells' lowest transitions. The index is at 633 nm, from ε∞ in a finite field, with that spectrum's dispersion.", "check_against_measurements": {"summary": "Against measurements on dense films and bulk glasses of oxides and oxynitrides, this method's mean error, and its root-mean-square error in a change, were: density 1% low and 5% (45 cases); Young's modulus 18% low and 21% (29 cases); index 1% high and 3% (34 cases); dielectric constant κ 3% low and 37% (76 cases); Tauc gap 13% low and 23% (31 cases, and 1 with no value). Over amorphous materials of all sorts, they were 1% high and 2% for 50 bond lengths, and 1% high and 13% for 53 coordination numbers. No formation energy or thermal conductivity was compared.", "properties": {"density": {"bar": "met", "least_change_taken_as_resolved": "12%"}, "Young's modulus": {"bar": "missed, with an error in a change of 21% (23% among films), against a bar of 11% and 64% for predicting no change", "least_change_taken_as_resolved": "26%"}, "refractive index": {"bar": "missed, with an error in a change of 4.1% among films, against a bar of 3.5% and 19% for predicting no change", "least_change_taken_as_resolved": "7%"}, "dielectric constant κ": {"bar": "missed, with an error in a change of 37% (45% among films), against a bar of 15% and 90% for predicting no change", "least_change_taken_as_resolved": "57%"}, "Tauc gap": {"bar": "missed, with an error in a change of 23%, against a bar of 9% and 39% for predicting no change", "least_change_taken_as_resolved": "26%"}, "mean bond length": {"bar": "missed, with an error in a change of 2.7% among films, against a bar of 2% and 22% for predicting no change", "least_change_taken_as_resolved": "4%"}, "mean coordination number": {"bar": "missed, with an error in a change of 13% (15% among films), against a bar of 10% and 69% for predicting no change", "least_change_taken_as_resolved": "17%"}}}, "caution": "Some of these results are doubtful; see the notes after them.", "atoms_in_the_cell": {"Al": 9, "B": 7, "N": 14, "O": 49, "Si": 21, "Zr": 2}, "density_g_per_cm3": 2.713, "youngs_modulus_gpa": 101.227, "mean_coordination": 3.872, "mean_bond_length_angstrom": 1.684, "formation_energy_ev_per_atom": -2.497, "static_dielectric_constant": 6.015, "refractive_index": 1.674, "tauc_gap_ev": 5.492, "bulk_modulus_gpa": 60.561, "shear_modulus_gpa": 41.438, "electronic_dielectric_constant": 2.752, "hse06_gap_between_levels_at_gamma_ev": 4.29, "failures": [], "structure_from_the_learned_potential": {"cubic_cell_side_angstrom": 10.826, "positions_angstrom": {"Al": [[2.512, 4.515, 4.291], [2.908, 10.62, 1.63], [2.929, 1.418, 4.546], [0.139, 9.666, 9.257], [2.525, 3.122, 1.809], [3.762, 9.208, 7.223], [5.533, 3.886, 3.471], [0.749, 2.754, 5.906], [2.046, 7.833, 0.327]], "B": [[4.897, 2.714, 0.978], [1.052, 7.079, 4.617], [1.202, 2.536, 8.585], [4.897, 7.07, 10.475], [1.939, 1.479, 10.731], [1.294, 8.188, 2.343], [2.626, 10.82, 8.861]], "N": [[9.547, 3.177, 10.761], [0.13, 2.688, 7.648], [0.88, 5.678, 4.007], [6.277, 3.256, 5.251], [1.304, 8.254, 3.817], [1.897, 9.195, 1.547], [7.819, 5.768, 10.261], [8.842, 5.791, 4.536], [1.126, 4.188, 1.461], [0.962, 6.999, 1.598], [9.614, 10.762, 9.932], [1.189, 2.479, 10.055], [5.489, 1.825, 10.796], [1.347, 10.683, 8.212]], "O": [[6.446, 9.324, 4.102], [8.063, 9.705, 8.088], [6.126, 3.936, 9.362], [3.808, 10.486, 8.359], [5.302, 2.64, 2.299], [2.91, 7.817, 7.718], [2.186, 5.232, 8.21], [2.563, 0.402, 10.193], [8.142, 2.164, 3.589], [4.538, 10.428, 1.188], [10.211, 4.982, 6.589], [8.695, 4.16, 8.498], [1.089, 8.227, 9.725], [2.481, 2.827, 3.574], [8.0, 7.039, 1.956], [5.832, 1.942, 7.809], [10.331, 10.448, 6.338], [3.947, 8.419, 4.177], [4.431, 4.023, 7.022], [5.937, 7.488, 0.471], [5.941, 6.884, 4.968], [3.819, 3.503, 0.727], [5.273, 6.399, 9.324], [7.794, 1.767, 9.579], [1.438, 1.173, 5.583], [4.177, 1.669, 5.682], [2.504, 2.598, 8.068], [9.668, 5.165, 2.156], [8.751, 10.467, 3.504], [2.844, 10.759, 3.559], [6.929, 4.914, 3.121], [6.816, 0.421, 1.972], [6.709, 10.307, 10.331], [8.455, 8.917, 5.69], [10.686, 5.161, 10.024], [5.203, 9.012, 6.369], [2.345, 9.726, 5.89], [2.115, 1.441, 1.298], [7.393, 0.597, 5.506], [10.297, 8.488, 7.921], [8.37, 8.383, 10.475], [10.613, 3.416, 4.632], [4.122, 4.842, 3.878], [8.621, 2.852, 6.266], [6.959, 5.711, 7.491], [0.956, 7.103, 5.951], [3.611, 7.288, 10.737], [9.17, 1.155, 1.325], [2.113, 3.947, 5.928]], "Si": [[5.405, 8.396, 4.913], [7.763, 10.021, 4.705], [8.145, 9.828, 9.733], [2.593, 9.261, 4.274], [5.87, 0.283, 0.659], [7.539, 7.193, 0.399], [0.326, 3.749, 0.047], [6.276, 2.333, 9.361], [9.249, 9.361, 7.026], [7.652, 2.168, 5.139], [9.595, 3.613, 7.326], [8.317, 5.737, 2.884], [8.227, 0.873, 2.566], [5.177, 2.642, 6.488], [10.287, 4.989, 4.921], [9.085, 4.651, 9.994], [9.107, 1.512, 10.549], [1.089, 10.688, 6.567], [6.555, 5.457, 9.053], [2.874, 4.05, 7.418], [0.452, 5.556, 2.21]], "Zr": [[1.251, 7.007, 7.965], [7.027, 5.44, 5.569]]}}, "structure_relaxed_by_dft": {"cubic_cell_side_angstrom": 10.822, "positions_angstrom": {"Al": [[2.519, 4.523, 4.308], [2.908, 10.615, 1.632], [2.934, 1.418, 4.538], [0.146, 9.671, 9.248], [2.532, 3.123, 1.808], [3.767, 9.193, 7.219], [5.527, 3.89, 3.468], [0.754, 2.752, 5.904], [2.032, 7.839, 0.335]], "B": [[4.892, 2.725, 0.97], [1.046, 7.085, 4.626], [1.188, 2.513, 8.576], [4.887, 7.081, 10.48], [1.935, 1.472, 10.729], [1.28, 8.19, 2.349], [2.63, 10.804, 8.86]], "N": [[9.54, 3.183, 10.758], [0.114, 2.669, 7.645], [0.883, 5.674, 4.01], [6.271, 3.242, 5.237], [1.282, 8.261, 3.826], [1.879, 9.2, 1.556], [7.812, 5.775, 10.251], [8.842, 5.792, 4.525], [1.126, 4.183, 1.459], [0.962, 6.993, 1.604], [9.614, 10.767, 9.918], [1.18, 2.467, 10.049], [5.492, 1.828, 10.797], [1.353, 10.679, 8.204]], "O": [[6.441, 9.324, 4.083], [8.051, 9.713, 8.079], [6.115, 3.938, 9.366], [3.815, 10.473, 8.358], [5.276, 2.641, 2.303], [2.919, 7.801, 7.717], [2.183, 5.217, 8.231], [2.543, 0.377, 10.2], [8.166, 2.164, 3.588], [4.541, 10.432, 1.2], [10.19, 4.977, 6.592], [8.682, 4.159, 8.498], [1.079, 8.231, 9.728], [2.491, 2.839, 3.577], [8.005, 7.035, 1.952], [5.844, 1.944, 7.8], [10.324, 10.465, 6.336], [3.942, 8.414, 4.167], [4.431, 4.014, 7.027], [5.939, 7.498, 0.468], [5.961, 6.88, 4.941], [3.817, 3.52, 0.714], [5.261, 6.4, 9.328], [7.787, 1.768, 9.577], [1.451, 1.178, 5.584], [4.175, 1.655, 5.683], [2.497, 2.578, 8.059], [9.666, 5.153, 2.151], [8.763, 10.451, 3.494], [2.853, 10.76, 3.557], [6.934, 4.892, 3.1], [6.828, 0.446, 1.976], [6.715, 10.31, 10.338], [8.457, 8.909, 5.682], [10.683, 5.166, 10.016], [5.206, 8.997, 6.358], [2.35, 9.718, 5.887], [2.128, 1.445, 1.301], [7.4, 0.59, 5.499], [10.289, 8.496, 7.914], [8.37, 8.387, 10.464], [10.61, 3.413, 4.637], [4.139, 4.851, 3.918], [8.605, 2.851, 6.263], [6.947, 5.704, 7.485], [0.957, 7.089, 5.961], [3.602, 7.298, 10.753], [9.198, 1.15, 1.325], [2.109, 3.95, 5.938]], "Si": [[5.404, 8.389, 4.897], [7.764, 10.01, 4.692], [8.143, 9.835, 9.725], [2.584, 9.26, 4.26], [5.875, 0.288, 0.67], [7.541, 7.202, 0.397], [0.327, 3.748, 0.044], [6.27, 2.334, 9.357], [9.242, 9.373, 7.018], [7.649, 2.164, 5.129], [9.581, 3.604, 7.328], [8.316, 5.73, 2.879], [8.252, 0.874, 2.564], [5.176, 2.637, 6.481], [10.282, 4.989, 4.924], [9.078, 4.656, 9.989], [9.105, 1.516, 10.545], [1.095, 10.684, 6.558], [6.541, 5.458, 9.052], [2.874, 4.039, 7.433], [0.451, 5.547, 2.212]], "Zr": [[1.25, 7.0, 7.98], [7.029, 5.427, 5.567]]}}, "notes_on_the_results": {"known_limit": "Over the 6 cells of amorphous Si₅₃Al₂₄B₁₈Zr₅ oxynitride with 22% N, 4 of the 42 B atoms have only two neighbours. The learned potential's fast quench often leaves such atoms, so boron's coordination here, and the properties that depend on it, needn't be a real glass's."}, "run_times": ["melt and quench on the learned potential PET-MAD-S 1.6 (with VASP's single points, to correct its pressure), 6 runs (99 to 102 atoms): 3,590 to 8,650 s each on 4 vCPUs (AMD EPYC, Intel Xeon).", "r²SCAN+rVV10 relaxation in VASP, 6 runs (99 to 102 atoms): 230 to 433 s each on 16 vCPUs (AMD EPYC, Intel Xeon).", "r²SCAN response to a field in VASP, 4 runs (99 to 102 atoms): 629 to 1,293 s each on 16 vCPUs (AMD EPYC, Intel Xeon).", "r²SCAN+rVV10 force constants in VASP, 4 runs (99 to 102 atoms): 480 to 623 s each on 16 vCPUs (AMD EPYC, Intel Xeon).", "r²SCAN+rVV10 elastic constants in VASP, 6 runs (99 to 102 atoms): 605 to 1,988 s each on 16 vCPUs (AMD EPYC, Intel Xeon).", "HSE06 levels in VASP, 4 runs (99 to 102 atoms): 138 to 335 s each on 16 vCPUs (AMD EPYC).", "r²SCAN optical spectrum in VASP, 4 runs (99 to 102 atoms): 377 to 1,126 s each on 16 vCPUs (AMD EPYC)."]}